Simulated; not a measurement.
{"formula": "Zr2CSe", "space_group": "R-3m", "property": "orbital make-up of the electronic states", "method": {"name": "r²SCAN, with Löwdin's projections of the states", "program": "our DFT code", "known_error": "In our tests on 61 crystals, our DFT code and VASP agreed within 0.05 eV on a centre and 1 point on a share nine times in ten, but another choice of orbitals often changes a share by 10 to 60% of itself, and typically moves a centre by 0.1 eV, or by 0.3 for an early metal's d and 0.7 for a metal's p."}, "notes": ["Our DFT code projects the states on free atoms' orbitals, made orthogonal by Löwdin's method, and our own script averages over energy, so counts and shares are approximate.", "A shell's centre is the mean energy of the middle 80% of its filled states, over all its element's atoms, and its marks are the means around their 10% and 90% points. Its count includes its share of the bonds, so a formally empty shell has one too.", "Energies are from the Fermi level, and states are counted down to −17 eV. A shell may have gaps between its marks, so its centre is a mean and needn't be a level. Weight in a distant band can pull a mark far out, and the centre too.", "Densities of states are of both spins, and are converged to about 5%, except beside narrow peaks and in dips. Those at the Fermi level are averaged over about 0.1 eV, so beside a steep edge they take in its tail.", "The rest of the states lies in shells that aren't named, such as most elements' outer s, or in no orbital, as between the atoms. Most metals' empty p shells aren't projected on, so their neighbours' counts and shares take in part of that weight.", "These states are calculated without spin–orbit coupling, which would split Se 4p."], "caution": "The crystal's structure or ground state is in some doubt; see the notes after the results.", "structure": {"cell": {"a": 3.498, "c": 18.897}, "sites": [["Zr", "6c", 0, 0, 0.271], ["C", "3a", 0, 0, 0], ["Se", "3b", 0, 0, 0.5]], "relaxed_in": "r²SCAN", "starting_structure": "a calculated one from the Alexandria database"}, "values": {"filled_shells": {"Zr 4d": {"electrons_per_atom": 2.9, "centre_eV": -3.55, "lower_mark_eV": null, "upper_mark_eV": -0.8}, "C 2p": {"electrons_per_atom": 3.3, "centre_eV": -3.62, "lower_mark_eV": -4.9, "upper_mark_eV": -2.7}, "Se 4p": {"electrons_per_atom": 4.6, "centre_eV": -4.71, "lower_mark_eV": -6.4, "upper_mark_eV": -2.5}}, "states_at_the_fermi_level_per_eV_per_atom": 0.26, "mean_states_per_eV_per_atom_in_ranges_from_the_fermi_level": {"−1.5 to 0 eV": 0.26, "−0.3 to 0 eV": 0.15, "0 to 0.3 eV": 0.51, "0 to 1.5 eV": 0.45}, "shares_at_the_fermi_level_percent": {"Zr 4d": 90, "Se 4p": 5, "C 2p": 3, "the rest": 3}, "states_at_the_fermi_level_per_eV_per_atom_of_its_element": {"Zr 4d": 0.46, "C 2p": 0.027, "Se 4p": 0.049}}, "ground_state": {"method": "r²SCAN", "program": "our DFT code", "energy_above_hull_meV_per_atom": 71, "magnetic_order": "none"}, "notes_on_the_results": {"notes": ["Part of Zr 4d lies far down, among the s bands, which pull its lower mark down to −9.0 eV, so that isn't given as a value.", "Within 1.5 eV of the Fermi level the density of states, per eV and atom and averaged over about 0.1 eV, is highest (0.63) at the upper end of that range. Within 1.5 eV of the Fermi level it is lowest (0.15) at −0.15 eV.", "The remaining notes are on the crystal's structure and ground state.", "The crystal lies 71 meV per atom above another structure of this formula, one built by analogy with a form of Zr₂CS, in space group P6_3/mmc."]}, "run_times": {"this_property": ["Our DFT code, r²SCAN single point with density of states (4 atoms, 12×12×12 k-mesh, 22×22×22 k-mesh for the density of states): 19 s on 16 vCPUs (Intel Xeon)."]}}